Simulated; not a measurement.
{"formula": "NaCuAlF6", "space_group": "P-31c", "property": "relaxed structure and formation energy", "method": {"name": "r²SCAN", "program": "dft", "known_error": "On oxides and halides in our tests, it missed measured formation enthalpies by 0.07 eV per atom and volumes by 1% on average. Its competing phases and elements may have used any of our builds. Put on one zero, their energies agreed within 0.13 meV per atom in nine of ten, but about one magnetic run in fifty ended in another state."}, "notes": ["A learned potential took the relaxation's first steps, and DFT finished it. No distortion of lower symmetry was looked for, except any that an order of spins or orbitals brings, so the crystal may be unstable against one.", "The hull is built from a list of measured and predicted phases of these elements, in the same method. Most of those were relaxed by a learned potential and then loosely by DFT, which in a few left the potential's cell as it was.", "In our tests the cohesive energies of 22 transition metals missed by 0.4 eV per atom on average, and a compound carries its elements' errors in proportion.", "The formation energy is relative to bcc Na, fcc Cu, fcc Al and F₂ molecules.", "Our list of phases has no other structure of this formula, so none was compared.", "r²SCAN can choose the wrong magnetic order, or give one to a crystal that really has none."], "caution": "Some of these results are doubtful; see the notes after them.", "values": {"formation_energy_eV_per_atom": -2.995, "energy_above_hull_meV_per_atom": 25, "cohesive_energy_eV_per_atom": 4.53, "band_gap_eV": 1.11, "gap_is_direct": false, "least_direct_gap_eV": 1.15, "density_g_per_cm3": 3.51, "volume_Å3_per_atom": 11.97, "magnetic_order": "ferromagnetic", "kind_of_order_is_decided_in_this_method": false, "net_moment_μB_per_formula_unit": 1.0, "dimensions_of_bonding": 3, "is_polar": false, "nearest_neighbours_Å": {"Al–F": 1.81, "Cu–F": 2.02, "Na–F": 2.32}, "neighbours": {"Na": "6 F at 2.32 Å [NaF₆ octahedron]", "Cu": "6 F at 2.02 Å [CuF₆ octahedron, angles 75 to 97°]", "Al": "6 F at 1.81 Å [AlF₆ octahedron, angles 85 to 92°]", "F": "1 Al at 1.81 Å, 1 Cu at 2.02 Å (Al–F–Cu 100°) and 1 Na at 2.32 Å"}, "shortest_distances_of_other_pairs_Å": {"Cu–Al": 2.94, "Na–Cu": 3.79, "Na–Al": 3.79}, "lowest_mixture_of_other_formulas": [{"formula": "Na5Al3F14", "space_group": "P4/mnc", "share_of_atoms": 0.489, "formation_energy_eV_per_atom": -3.521, "structure_is_from": "the Materials Project"}, {"formula": "CuF2", "space_group": "P2_1/c", "share_of_atoms": 0.333, "formation_energy_eV_per_atom": -1.833, "structure_is_from": "the Materials Project"}, {"formula": "AlF3", "space_group": "R-3c", "share_of_atoms": 0.178, "formation_energy_eV_per_atom": -3.87, "structure_is_from": "the Materials Project"}], "energy_above_that_mixture_meV_per_atom": 25}, "structure": {"cell": {"a": 5.092, "c": 9.593}, "sites": [["Na", "2b", 0, 0, 0], ["Cu", "2c", "1/3", "2/3", 0.25], ["Al", "2d", "2/3", "1/3", 0.25], ["F", "12i", 0.031, 0.3796, 0.644]], "relaxed_in": "r²SCAN", "before_relaxation": {"source": "a calculated one from the Alexandria database", "space_group": "P-31c", "cell": {"a": 5.164, "c": 9.774}, "sites": [["Na", "2b", 0, 0, 0], ["Cu", "2c", "1/3", "2/3", 0.25], ["Al", "2d", "2/3", "1/3", 0.25], ["F", "12i", 0.0316, 0.3817, 0.6444]]}}, "notes_on_the_results": {"notes": ["The lowest orders that were compared lie within 1 meV per magnetic atom of each other, so in this method the crystal would order only below about 10 K, if at all, unless other pairs of spins couple more strongly.", "Through its 6 F, Na shares corners with 6 Cu and 6 Al. Through its 6 F, Cu shares edges with 3 Al, and corners with 6 Na. Through its 6 F, Al shares edges with 3 Cu, and corners with 6 Na.", "The magnetic order is undecided, since the lowest states are too close to rank with confidence.", "A distortion to a lower symmetry strains the crystal by up to 2.1% and shifts atoms by up to 0.08 Å, which is averaged out in the structure that is given. Before that averaging, Cu has 6 F (2 at 1.90, 2 at 2.07 and 2 at 2.10 Å).", "The band gap is indirect, from Γ to a point near k = (0.47, −0.23, 0.47). Both edges of the gap belong to the minority spin. The least direct gap within one spin lies at a point near k = (0.39, −0.19, 0.5). Here k is in the reciprocal axes of the conventional cell.", "Without a U, the gap in r²SCAN of a compound with moments on an open d shell can be several times too narrow."]}, "run_times": {"relaxation_and_ground_state": ["The learned potential PET-MAD, first guess at the structure, which DFT may not use (18 atoms): 11 s on 4 vCPUs (Intel Xeon).", "r²SCAN single point, 5 runs (18 atoms, spin-polarised): from 18 s (75 k-points, light settings) to 49 s (144 k-points, light settings) on 4 vCPUs (Intel Xeon), summing to 2.7 min.", "r²SCAN single point, 2 runs (spin-polarised): 44 s (36 atoms, 72 k-points, light settings) and 54 s (18 atoms, 600 k-points) on 16 vCPUs (Intel Xeon).", "r²SCAN relaxation (18 atoms, 256 k-points, spin-polarised, 4 steps): 60 s on 16 vCPUs (Intel Xeon).", "r²SCAN single point, 3 runs (18 atoms, light settings): from 6 s (108 k-points) to 25 s (60 k-points, spin-polarised) on 4 vCPUs (Intel Xeon), summing to 46 s.", "r²SCAN single point, 15 runs (spin-polarised): from 3 s (18 atoms, 72 k-points, light settings) to 38 s (36 atoms, 72 k-points, light settings) on 16 vCPUs, summing to 3.4 min.", "r²SCAN relaxation, 2 runs (spin-polarised): 13 s (18 atoms, 108 k-points, 12 steps) and 29 s (36 atoms, 48 k-points, 9 steps) on 16 vCPUs (AMD EPYC).", "r²SCAN single point with band energies, 2 runs (18 atoms, 180 k-points, spin-polarised): 14 s (bands at 32 k-points) and 15 s (bands at 79 k-points) on 16 vCPUs (Intel Xeon).", "Together these used 2.2 vCPU-hours."]}}